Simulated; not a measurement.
{"formula": "Pd4AlSi", "space_group": "Pnma", "property": "orbital make-up of the electronic states", "method": {"name": "r²SCAN, with Löwdin's projections of the states", "program": "our DFT code", "known_error": "In our tests on 61 crystals, our DFT code and VASP agreed within 0.05 eV on a centre and 1 point on a share nine times in ten, but another choice of orbitals often changes a share by 10 to 60% of itself, and typically moves a centre by 0.1 eV, or by 0.3 for an early metal's d and 0.7 for a metal's p."}, "notes": ["Our DFT code projects the states on free atoms' orbitals, made orthogonal by Löwdin's method, and our own script averages over energy, so counts and shares are approximate.", "A shell's centre is the mean energy of the middle 80% of its filled states, over all its element's atoms, and its marks are the means around their 10% and 90% points. Its count includes its share of the bonds, so a formally empty shell has one too.", "Energies are from the Fermi level, and states are counted down to −12 eV, or −17 for Al 3p and Si 3p. A shell may have gaps between its marks, so its centre is a mean and needn't be a level. Weight in a distant band can pull a mark far out, and the centre too.", "Densities of states are of both spins, and are converged to about 5%, except beside narrow peaks and in dips. Those at the Fermi level are averaged over about 0.1 eV, so beside a steep edge they take in its tail.", "The rest of the states lies in shells that aren't named, such as most elements' outer s, or in no orbital, as between the atoms. Most metals' empty p shells aren't projected on, so their neighbours' counts and shares take in part of that weight."], "values": {"filled_shells": {"Pd 4d": {"electrons_per_atom": 9.3, "centre_eV": -3.41, "lower_mark_eV": -5.5, "upper_mark_eV": -1.6}, "Al 3p": {"electrons_per_atom": 2.1, "centre_eV": -3.65, "lower_mark_eV": -6.3, "upper_mark_eV": -0.6}, "Si 3p": {"electrons_per_atom": 2.6, "centre_eV": -4.35, "lower_mark_eV": -6.3, "upper_mark_eV": -0.8}}, "states_at_the_fermi_level_per_eV_per_atom": 0.29, "mean_states_per_eV_per_atom_in_ranges_from_the_fermi_level": {"−1.5 to 0 eV": 0.45, "−0.3 to 0 eV": 0.34, "0 to 0.3 eV": 0.28, "0 to 1.5 eV": 0.22}, "shares_at_the_fermi_level_percent": {"Pd 4d": 40, "Si 3p": 19, "Al 3p": 19, "the rest": 22}, "states_at_the_fermi_level_per_eV_per_atom_of_its_element": {"Pd 4d": 0.17, "Al 3p": 0.33, "Si 3p": 0.33}}, "structure": {"cell": {"a": 6.669, "b": 3.713, "c": 14.124}, "sites": [["Pd", "4c", 0.0019, 0.25, 0.0747], ["Pd", "4c", 0.0956, 0.25, 0.7764], ["Pd", "4c", 0.1065, 0.25, 0.3434], ["Pd", "4c", 0.1547, 0.25, 0.5675], ["Al", "4c", 0.2623, 0.25, 0.9442], ["Si", "4c", 0.2507, 0.25, 0.189]], "relaxed_in": "r²SCAN", "starting_structure": "a calculated one from the Alexandria database"}, "ground_state": {"method": "r²SCAN", "program": "our DFT code", "energy_above_hull_meV_per_atom": 35, "magnetic_order": "none"}, "notes_on_the_results": {"notes": ["Within 1.5 eV of the Fermi level the density of states, per eV and atom and averaged over about 0.1 eV, is highest (0.92) at the lower end of that range. Within 1.5 eV of the Fermi level it is lowest (0.16) at +0.65 eV."]}, "run_times": {"this_property": ["Our DFT code, r²SCAN single point with density of states (24 atoms, 180 k-points, 900-point k-mesh for the density of states): 1.8 min on 16 vCPUs (Intel Xeon)."]}}